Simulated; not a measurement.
{"formula": "Si(SeO3)2", "space_group": "P2_1/c", "property": "electronic permittivity and Born charges", "method": {"name": "HSE06 perturbation theory, with the ions held, on the structure from r²SCAN", "program": "dft", "known_error": "In our tests of HSE06 on 19 crystals without moments, the electronic permittivity was typically 2% from the measured one, and at worst 35% too low."}, "notes": ["The indices and the reflectance, at normal incidence, hold well below the gap and above the vibrations, and the polarisability is by Clausius and Mossotti's relation. A single permittivity is a mean over directions, and the single index and the reflectance follow from the mean electronic permittivity. The principal indices are listed lowest first, and the birefringence is their spread.", "Tensors have x along a and y in the plane of a and b, and a Born tensor is that of the atom at its site's listed position, with a row for each direction of the field. An element's sites are numbered in the structure's order.", "The structure's stability wasn't tested in HSE06.", "The remaining notes are on the crystal's structure and ground state.", "The gap in r²SCAN is typically 20 to 30% too narrow, by our tests."], "values": {"electronic_permittivity": 3.15, "refractive_index": 1.77, "principal_refractive_indices": [1.728, 1.756, 1.836], "birefringence": 0.108, "reflectance_below_the_gap": 0.078, "electronic_polarisability_Å3_per_formula_unit": 11.8, "electronic_permittivity_tensor": [[3.36, 0, -0.04], [0, 2.99, 0], [-0.04, 0, 3.09]], "born_charges_e": [{"site": "Si", "mean": 4.38, "tensor": [[5.02, -0.47, 0.69], [-0.02, 3.93, 1.32], [-0.41, -0.75, 4.21]]}, {"site": "Se", "mean": 2.96, "tensor": [[3.28, 0.17, -0.2], [0.01, 2.76, -0.96], [0, -1.1, 2.85]]}, {"site": "O1", "mean": -1.71, "tensor": [[-1.18, -0.2, -0.05], [-0.19, -2.22, -0.72], [0.02, -1.07, -1.74]]}, {"site": "O2", "mean": -1.78, "tensor": [[-2.33, -0.27, 0.94], [-0.5, -1.21, 0.37], [0.73, 0.16, -1.8]]}, {"site": "O3", "mean": -1.66, "tensor": [[-2.28, -0.21, -1.04], [-0.44, -1.29, -0.18], [-0.55, -0.24, -1.41]]}]}, "structure": {"cell": {"a": 4.935, "b": 6.751, "c": 8.587, "beta": 124.29}, "sites": [["Si", "2a", 0, 0, 0], ["Se", "4e", 0.3013, 0.165, 0.788], ["O", "4e", 0.1897, 0.0913, 0.2333], ["O", "4e", 0.2688, 0.154, 0.9777], ["O", "4e", 0.2855, 0.7026, 0.5889]], "relaxed_in": "r²SCAN", "starting_structure": "a guess, made by putting other elements into another crystal's structure, and relaxing or resizing it with learned potentials"}, "ground_state": {"method": "r²SCAN", "program": "dft", "energy_above_hull_meV_per_atom": 13, "magnetic_order": "none"}, "run_times": {"this_property": ["HSE06 single point (18 atoms, 12 k-points): 21 s on 16 vCPUs (Intel Xeon).", "HSE06 DFPT permittivity and Born charges with their ground state (18 atoms, 12 k-points, further k-points of its own for the field's response): 62 s on 16 vCPUs (Intel Xeon).", "Together these used 22 vCPU-minutes."]}}